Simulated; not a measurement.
{"formula": "Ca6Bi2AsP", "space_group": "P2_1/c", "property": "point defect", "of": {"defect": "interstitial H"}, "method": {"name": "HSE06 supercell at one k-point, with the atoms held where r²SCAN+rVV10 left them after a search in PBEsol, and corrected for its size", "program": "VASP 6.6.1, with our DFT code for the band gap and the permittivities, and pydefect 0.10.1 for the correction", "known_error": "Hydrogen's levels were 0.09 eV from measured ones on average in eight semiconductors."}, "notes": ["Charges from +1 to −1 were calculated, in a supercell of 60 atoms whose images lie 10.9 Å apart. There, at one mean-value k-point, away from Γ, VASP relaxed 13 defect structures with PBEsol, and then, with r²SCAN+rVV10, the best at each charge that the defect held. A relaxation stops, often at its first step in the second functional, once it is predicted to gain under 4 meV more in the first or 8 meV in the second, and that gain is counted. One that runs out of steps may have up to 50 meV left. The size correction (after Kumagai and Oba) uses a static permittivity of 17 to 25 by axis.", "Only its likeliest places were calculated, so a lower one may have been missed. Only the nearest neighbours are listed, so longer bonds may be left out.", "The remaining notes are on the crystal's structure and ground state.", "Without spin–orbit coupling, the gap in r²SCAN+rVV10 of a compound of Pb, Bi or Po can be far wider than the real one, as it is in PbTe and Bi₂Te₃.", "With spin–orbit coupling a gap in r²SCAN+rVV10 is usually too narrow, so it needn't be nearer the real one than the gap without."], "structure": {"cell": {"a": 7.514, "b": 7.875, "c": 13.065, "beta": 125.12}, "sites": [["Ca", "4e", 0.1447, 0.0444, 0.2525], ["Ca", "4e", 0.2504, 0.6944, 0.054], ["Ca", "4e", 0.3635, 0.1993, 0.0547], ["Bi", "4e", 0.2678, 0.0653, 0.7499], ["As", "2a", 0, 0, 0], ["P", "2d", 0.5, 0, 0.5]], "relaxed_in": "r²SCAN+rVV10", "starting_structure": "a calculated one from the Alexandria database"}, "values": {"host_band_gap_eV": 1.37, "stable_charges": [1, -1], "transition_levels": [{"charges": "+1/-1", "above_valence_band_eV": 0.54, "below_conduction_band_eV": 0.83}]}, "ground_state": {"method": "r²SCAN+rVV10", "program": "our DFT code", "energy_above_hull_meV_per_atom": 6, "magnetic_order": "none"}, "notes_on_the_results": {"notes": ["VASP then ran HSE06 on four of the defect's structures and on the perfect cell, with the atoms held. Those are the states that were stable in r²SCAN or might become so, and the hybrid hasn't tested any other charge. The valence-band top is the perfect cell's highest level, moved by r²SCAN's step from its k-point to the true top, and the gap of 1.4 eV is HSE06's by our DFT code. These values leave out spin–orbit coupling, which narrows the ground state's gap by 0.28 eV.", "As the Fermi level rises through the gap, the defect's charge goes from +1 to −1. (+1/−1) lies 0.54 eV above the valence-band top and 0.83 eV below the conduction-band bottom. It takes more than one electron at once (negative U), and there the charge 0 lies 0.35 eV higher.", "Counting from the valence-band top, the study from r²SCAN+rVV10's energies, in the same gap, has (+1/−1) at 0.45 eV.", "At a charge of +1, it has 1 P at 1.47 Å. At a charge of −1, it has 4 Ca at 2.27 to 2.44 Å."]}, "run_times": {"this_property": ["Our DFT code, r²SCAN single point (20 atoms, 18 k-points): 19 s on 4 vCPUs (AMD EPYC).", "Our DFT code, r²SCAN single point (20 atoms, 72 k-points): 20 s on 16 vCPUs (AMD EPYC).", "Our DFT code, r²SCAN single point with band energies (20 atoms, 18 k-points, bands at 53 k-points): 23 s on 16 vCPUs (AMD EPYC).", "Our DFT code, r²SCAN single point with band energies (20 atoms, 18 k-points, bands at 5 k-points): 26 s on 4 vCPUs (AMD EPYC).", "Our DFT code, HSE06 single point (20 atoms, 24 k-points): 3.4 min on 32 vCPUs (Intel Xeon).", "Our DFT code, r²SCAN single point with band energies (20 atoms, 36 k-points, bands at 4 k-points): 7 s on 16 vCPUs (AMD EPYC).", "Our DFT code, r²SCAN DFPT Γ-point phonons, permittivity and Born charges with their ground state (20 atoms, 36 k-points, further k-points of its own for the field's response): 4.8 min on 16 vCPUs (Intel Xeon).", "pydefect, finite-size charge corrections, 23 runs: 1 to 3 s each on 4 vCPUs, summing to 46 s.", "Its runs, timed or not, include those on the perfect crystal, and the semilocal search for the defect's structures."]}}